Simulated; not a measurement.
{"formula": "Tl3La2PuTe6", "space_group": "C2/m", "property": "orbital make-up of the electronic states", "method": {"name": "r²SCAN+rVV10, with Löwdin's projections of the states", "program": "our DFT code", "known_error": "In our tests on 61 crystals, our DFT code and VASP agreed within 0.05 eV on a centre and 1 point on a share nine times in ten, but another choice of orbitals often changes a share by 10 to 60% of itself, and typically moves a centre by 0.1 eV, or by 0.3 for an early metal's d and 0.7 for a metal's p."}, "notes": ["Our DFT code projects the states on free atoms' orbitals, made orthogonal by Löwdin's method, and our own script averages over energy, so counts and shares are approximate.", "A shell's centre is the mean energy of the middle 80% of its filled states, over all its element's atoms, and its marks are the means around their 10% and 90% points. Its count includes its share of the bonds, so a formally empty shell has one too.", "Energies are from the valence-band top, and states are counted down to −12 eV, or −17 for Tl 6s, Tl 6p, La 5d, Pu 6d, Te 5s and Te 5p. A shell may have gaps between its marks, so its centre is a mean and needn't be a level. Weight in a distant band can pull a mark far out, and the centre too.", "In reality the 5f states of Pu are much changed by spin–orbit coupling and by correlation, which are left out, so their figures are only a rough guide.", "The shares of the highest filled and the lowest empty state are means over any states that are degenerate with them. Those within 0.3 eV can differ, since a flatter band nearby can outweigh that state.", "The rest of the states lies in shells that aren't named, such as most elements' outer s, or in no orbital, as between the atoms. Most metals' empty p shells aren't projected on, so their neighbours' counts and shares take in part of that weight.", "The d shells of La and Pu are wide enough to take in part of the neighbours' states, so their weight in the filled states can be too high.", "The f shell of La is empty in the free atom, so its count is mixed in from other states, and its weight in the filled states depends much on the projection.", "These states are calculated without spin–orbit coupling, which would split Te 5p and Tl 6p.", "The remaining notes are on the crystal's structure and ground state.", "A partly filled 5f shell has several states in r²SCAN, and a calculation can end in one that is up to 0.1 eV per atom above the lowest, with another gap and another ranking of the magnetic orders.", "With moments on an open 5f shell, the gap in r²SCAN+rVV10 was typically one to two thirds of HSE06's in our tests, both without spin–orbit coupling, which may narrow them.", "r²SCAN+rVV10 can choose the wrong magnetic order, or give one to a crystal that really has none."], "caution": "The crystal's structure or ground state is in some doubt; see the notes after the results.", "structure": {"cell": {"a": 7.946, "b": 13.83, "c": 8.455, "beta": 108.41}, "sites": [["Tl", "2a", 0, 0, 0], ["Tl", "4g", 0, 0.332, 0], ["La", "4h", 0, 0.1663, 0.5], ["Pu", "2d", 0, 0.5, 0.5], ["Te", "4i", 0.2485, 0, 0.725], ["Te", "8j", 0.2373, 0.3363, 0.7224]], "relaxed_in": "r²SCAN+rVV10", "starting_structure": "a calculated one from the Alexandria database"}, "values": {"filled_shells": {"Tl 6s": {"electrons_per_atom": 1.9, "centre_eV": -4.78, "lower_mark_eV": -5.7, "upper_mark_eV": -1.1}, "Tl 6p": {"electrons_per_atom": 1.0, "centre_eV": null, "lower_mark_eV": null, "upper_mark_eV": -1.5}, "La 5d": {"electrons_per_atom": 1.8, "centre_eV": null, "lower_mark_eV": null, "upper_mark_eV": -1.1}, "La 4f": {"electrons_per_atom": 0.2, "centre_eV": -1.38, "lower_mark_eV": -3.9, "upper_mark_eV": -0.6}, "Pu 6d": {"electrons_per_atom": 2.1, "centre_eV": null, "lower_mark_eV": null, "upper_mark_eV": -1.3}, "Pu 5f": {"electrons_per_atom": 5.3, "centre_eV": -0.86, "lower_mark_eV": -1.8, "upper_mark_eV": -0.4}, "Te 5s": {"electrons_per_atom": 1.7, "centre_eV": -10.49, "lower_mark_eV": -11.1, "upper_mark_eV": -9.4}, "Te 5p": {"electrons_per_atom": 4.4, "centre_eV": -2.01, "lower_mark_eV": -3.6, "upper_mark_eV": -1.0}}, "shares_within_0.3_eV_of_the_valence_band_top_percent": {"Te 5p": 45, "Pu 5f": 32, "Tl 6s": 14, "La 4f": 4, "La 5d": 2, "Tl 6p": 1, "Te 5s": 1, "Pu 6d": 1, "the rest": 1}, "shares_within_0.3_eV_of_the_conduction_band_bottom_percent": {"Pu 5f": 85, "Te 5p": 8, "La 5d": 3, "Tl 6p": 1, "La 4f": 1, "the rest": 1}, "shares_of_the_highest_filled_state_percent": {"Te 5p": 46, "Pu 5f": 30, "Tl 6s": 17, "La 4f": 5, "Te 5s": 1, "the rest": 1}, "shares_of_the_lowest_empty_state_percent": {"Pu 5f": 89, "Te 5p": 4, "La 5d": 4, "Tl 6p": 1, "the rest": 1}}, "ground_state": {"method": "r²SCAN+rVV10", "program": "our DFT code", "energy_above_hull_meV_per_atom": 0, "magnetic_order": "antiferromagnetic"}, "notes_on_the_results": {"notes": ["Part of Tl 6p lies far down, among the s bands, which pull its lower mark down to −10.5 eV, and can pull its centre too, which comes out at −3.66 eV, so neither is given as a value.", "Part of La 5d lies far down, among the s bands, which pull its lower mark down to −8.9 eV, and can pull its centre too, which comes out at −2.62 eV, so neither is given as a value.", "Part of Pu 6d lies far down, among the s bands, which pull its lower mark down to −10.5 eV, and can pull its centre too, which comes out at −3.44 eV, so neither is given as a value.", "The remaining notes are on the crystal's structure and ground state.", "The ground state's moments on plutonium are the spins alone, without the orbital moments that spin–orbit coupling brings. The real moments on plutonium, and their order, may be quite different, or they may vanish.", "The ground state's band edges weren't searched for again with spin–orbit coupling, so its gap with that may be too wide."]}, "run_times": {"this_property": ["Our DFT code, r²SCAN+rVV10 single point with density of states (24 atoms, 36 k-points, 252-point k-mesh for the density of states, spin-polarised): 6.1 min on 16 vCPUs (Intel Xeon)."]}}